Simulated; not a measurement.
{"formula": "Nb3Cl8", "space_group": "R-3m", "property": "relaxed structure and formation energy", "method": {"name": "r²SCAN+rVV10", "program": "dft", "known_error": "On layered crystals in our tests, it missed measured formation enthalpies by 0.08 eV per atom and volumes by 1.9% on average. Its competing phases and elements may have used any of our builds. Put on one zero, their energies agreed within 0.13 meV per atom in nine of ten, but about one magnetic run in fifty ended in another state."}, "notes": ["A learned potential took the relaxation's first steps, and DFT finished it. No distortion of lower symmetry was looked for, except any that an order of spins or orbitals brings, so the crystal may be unstable against one.", "The hull is built from a list of measured and predicted phases of these elements, in the same method. Most of those were relaxed by a learned potential and then loosely by DFT, which in a few left the potential's cell as it was.", "In our tests the cohesive energies of 22 transition metals missed by 0.4 eV per atom on average, and a compound carries its elements' errors in proportion.", "A label such as Cl1 counts that element's sites, in the structure's order.", "The formation energy is relative to bcc Nb and Cl₂ molecules.", "r²SCAN+rVV10 can choose the wrong magnetic order, or give one to a crystal that really has none."], "caution": "Some of these results are doubtful; see the notes after them.", "structure": {"cell": {"a": 6.737, "c": 36.866}, "sites": [["Nb", "18h", 0.138, 0.862, 0.4154], ["Cl", "6c", 0, 0, 0.2145], ["Cl", "6c", 0, 0, 0.3657], ["Cl", "18h", 0.1658, 0.8342, 0.5402], ["Cl", "18h", 0.1645, 0.8355, 0.9546]], "relaxed_in": "r²SCAN+rVV10", "before_relaxation": {"source": "a guess, made by putting other elements into another crystal's structure, and relaxing or resizing it with learned potentials", "space_group": "R-3m", "cell": {"a": 6.791, "c": 38.809}, "sites": [["Nb", "18h", 0.1374, 0.8626, 0.4153], ["Cl", "6c", 0, 0, 0.2166], ["Cl", "6c", 0, 0, 0.3678], ["Cl", "18h", 0.164, 0.836, 0.5424], ["Cl", "18h", 0.1657, 0.8343, 0.9526]]}}, "values": {"formation_energy_eV_per_atom": -1.655, "energy_above_hull_meV_per_atom": 0, "cohesive_energy_eV_per_atom": 4.46, "band_gap_eV": 0.5, "gap_is_direct": false, "least_direct_gap_eV": 0.67, "density_g_per_cm3": 3.87, "volume_Å3_per_atom": 21.96, "magnetic_order": "antiferromagnetic", "kind_of_order_is_decided_in_this_method": true, "net_moment_μB_per_formula_unit": 0.0, "dimensions_of_bonding": 2, "is_polar": false, "nearest_neighbours_Å": {"Nb–Cl": 2.43}, "neighbours": {"Nb": "6 Cl at 2.43 to 2.65 Å and 2 Nb at 2.79 Å [NbCl₆ octahedron, angles 80 to 109°]", "Cl1": "3 Nb at 2.65 Å", "Cl2": "3 Nb at 2.44 Å", "Cl3": "2 Nb at 2.43 Å (70° apart)", "Cl4": "2 Nb at 2.53 Å (102° apart)"}, "lowest_mixture_of_other_formulas": [{"formula": "Nb3Cl7", "space_group": "Cmce", "share_of_atoms": 0.727, "formation_energy_eV_per_atom": -1.604, "structure_is_from": "the Materials Project"}, {"formula": "NbCl4", "space_group": "C2/m", "share_of_atoms": 0.273, "formation_energy_eV_per_atom": -1.619, "structure_is_from": "the Materials Project"}], "energy_above_that_mixture_meV_per_atom": -47}, "measured": ["Measured on Nb3Cl8 (hexagonal, P-3m1): density 3.87 g/cm³ (X-ray density).", "Measured on Nb3Cl8 (P-3m1): density 3.87 g/cm³ (single crystal, X-ray density, Weissenberg X-ray diffraction).", "Measured on Nb3Cl8 (Nb3Cl8 type, P-3m1): formation enthalpy -1610 kJ/mol.", "Measured on Nb3Cl8 (P-3m1): optical gap 1.12 eV (100 nm, optical absorption peak)."], "notes_on_the_results": {"notes": ["Through its 6 Cl, Nb shares edges with 4 Nb.", "The strongest bonds, judged by their lengths, form layers, and the shortest contact between those is Cl–Cl at 3.48 Å.", "Another structure of this formula, one from the Materials Project in space group P-3m1, is level with the crystal, and has nearly the same volume.", "The relaxed crystal is itself among the listed phases, one built by analogy with a form of Nb₃Br₈.", "The band gap is indirect, from the zone-boundary point k = (0, 0, 1.5) to the zone-boundary point k = (0.5, 0, 0.5). The least direct gap lies at the zone-boundary point k = (0, 0, 1.5). Here k is in the reciprocal axes of the conventional cell.", "In r²SCAN+rVV10, a gap as narrow as this crystal's is often half the real one, or less."]}, "run_times": {"relaxation_and_ground_state": ["The learned potential PET-MAD, first guess at the structure, which DFT may not use (22 atoms): 11 s on 4 vCPUs (AMD EPYC).", "r²SCAN+rVV10 single point, 2 runs (22 atoms): 14 s (32 k-points, light settings) and 22 s (25 k-points, spin-polarised) on 4 vCPUs (Intel Xeon).", "r²SCAN+rVV10 single point, 17 runs (spin-polarised): from 8 s (22 atoms, 32 k-points, light settings) to 27 s (44 atoms, 16 k-points, light settings) on 16 vCPUs (Intel Xeon), summing to 4.6 min.", "r²SCAN+rVV10 relaxation, 3 runs (22 atoms, spin-polarised): from 25 s (49 k-points, 7 steps) to 27 s (100 k-points, 5 steps) on 16 vCPUs (Intel Xeon), summing to 77 s.", "r²SCAN+rVV10 single point with band energies, 2 runs (22 atoms, 100 k-points, spin-polarised): 24 s (bands at 10 k-points) and 32 s (bands at 36 k-points) on 16 vCPUs (Intel Xeon).", "Together these used 1.9 vCPU-hours."]}}